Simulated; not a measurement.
{"formula": "ReSbOF10", "space_group": "Cmmm", "property": "band gap", "method": {"name": "HSE06, without phonons or spin–orbit coupling, but for the values that name the coupling", "program": "dft", "known_error": "In our tests on crystals of molecules or rare-gas atoms, HSE06's gap was 2 to 4.6 eV narrower than our G₀W₀'s and 3.8 narrower than one measured band gap, though 0.3 above one edge of absorption."}, "notes": ["The change that spin–orbit coupling makes to the gap is from HSE06 made self-consistent with it.", "Coordinates of k are in the reciprocal axes of the conventional cell."], "values": {"band_gap_eV": 4.37, "gap_type": "indirect, but nearly direct", "valence_top_at": "Γ", "conduction_bottom_at": "zone-boundary point k = (0, 1, 0.5)", "least_direct_gap_eV": 4.39, "least_direct_gap_at": "zone-boundary point k = (0, 1, 0.5)", "band_gap_with_spin_orbit_eV": 4.34, "least_direct_gap_with_spin_orbit_eV": 4.35}, "structure": {"cell": {"a": 10.438, "b": 11.473, "c": 6.472}, "sites": [["Re", "4g", 0.2005, 0, 0], ["Sb", "4j", 0, 0.3205, 0.5], ["O", "4g", 0.3587, 0, 0], ["F", "2a", 0, 0, 0], ["F", "2c", 0.5, 0, 0.5], ["F", "4j", 0, 0.1578, 0.5], ["F", "8o", 0.1734, 0, 0.2769], ["F", "8p", 0.171, 0.1557, 0], ["F", "16r", 0.1268, 0.3333, 0.2962]], "relaxed_in": "r²SCAN+rVV10", "starting_structure": "a measured one from the Crystallography Open Database"}, "ground_state": {"method": "r²SCAN+rVV10", "program": "dft", "energy_above_hull_meV_per_atom": 0, "band_gap_eV": 2.92, "band_gap_with_spin_orbit_eV": 2.88, "magnetic_order": "none"}, "notes_on_the_results": {"notes": ["The remaining notes are on the crystal's structure and ground state.", "Its volume ends 5% smaller than in the measured structure from which it began. The calculation leaves out thermal and zero-point expansion.", "The crystal's relaxation began in space group P2 with 26 atoms in the primitive cell, and ended within 0.03 Å of the higher symmetry of space group Cmmm."]}, "run_times": {"this_property": ["HSE06 single point with band energies, 2 runs (26 atoms): 27 s (12 k-points, bands at 1 k-point) and 51 s (24 k-points, bands at 4 k-points) on 16 vCPUs (Intel Xeon).", "HSE06+SOC single point with band energies (26 atoms, 12 k-points, bands at 1 k-point): 2.3 min on 32 vCPUs (Intel Xeon).", "Together these used 94 vCPU-minutes."]}}